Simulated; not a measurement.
{"step": "SiClI3* → SiClI2* + I*", "face": "δ-Ni₂Si(100)", "about": "Part of a network of reactions for the thermal atomic layer deposition of Ni2Si on itself. The slab was cut from the crystal at rev-vdW-DF2's lattice (a = 5.016, b = 3.715, c = 7.040 Å), and is 6.9 Å thick, with its lowest 44% of atoms held and Ni outermost. In rev-vdW-DF2 it had the lowest surface energy, by only 1 to 3%, of 57 endings of 9 low-index faces that aren't polar, each in its smallest cell, at chemical potentials midway between those of the film's equilibria with its two neighbouring solids. In rev-vdW-DF2's tests of this slab with Cl, CO and an adatom, a finer k-mesh than the energies' moved an energy of adsorption by up to 0.007 eV (0.5%), a wider cell (where the site was the same) by 0.009 eV (0.7%), and more held layers by 0.07 eV (5.0%), where the percentages are of those energies' mean size. The film is taken to be this form of the crystal, though it may grow in another, or be amorphous.", "method": "Plane-wave PAW DFT in our DFT code. rev-vdW-DF2 made the structures and vibrations, from starts that learned potentials proposed, and r²SCAN+rVV10, optB88-vdW and RPBE are single points on those structures. optB88-vdW is close kin to rev-vdW-DF2, so their agreement shows little, and RPBE has no dispersion, so it binds large fragments too weakly. A star marks what is adsorbed. Each fragment is alone in its cell on a clean face, where a film that grows is crowded and rough. Energies are electronic, with no zero-point energy unless they say so. The slab is Ni48Si24, with its lowest 32 atoms held, in a cell of 1.05 nm² by 25 Å, with a dipole correction. Its k-mesh is 2×2 shifted for structures and 3×3 for energies, which are extrapolated from a Gaussian smearing of 0.2 eV. Each energy had a search for lower electronic states. rev-vdW-DF2's also tested for a magnet, and the other methods have spin only where it found one. Wavenumbers are with the slab held still, so by the reduced mass the stretch of a bond to one of its atoms is too low, by up to about half where that atom is much the lighter. Reactants and products are each at their lowest found, and apart, from runs that aren't among those timed here. For a metal complex that any cycle doses, a whole silane, H2, O2, O3 and N2O, that is only among the forms in which it lands from the gas. Free molecules and solids were relaxed in rev-vdW-DF2 too, in cells and meshes of their own, and each method has one cutoff for them and the slab. Atoms count as bonded within 1.22 times the sum of their covalent radii plus 0.1 Å, and hollows of different stacking aren't told apart.", "search": "The learned potential PET-MAD began 18 scans and 40 guesses with the bonds half made, and refined the lowest, which it also tried at 24 other places. Another learned potential climbed from 32 copies of the lowest tops. DFT tried 4 of the lowest paths, and a lower one may exist. Moves between sites and conformers are taken to be faster than the step. One calculator jumped between all these structures, which is the likely cause of any warning on its trajectory's energy.", "known_errors": ["Against 15 barriers of small molecules on Ru, Rh, Ir and NiAl, derived from measurements (three are those of functionals that match molecular beams, one of them RPBE), the mean absolute error was 0.41 eV (46% of the mean size) in rev-vdW-DF2, 0.50 (55%) in r²SCAN+rVV10, 0.35 (39%) in optB88-vdW and 0.16 (18%) in RPBE. On average rev-vdW-DF2 put the 7 from the gas 0.56 eV (77%) too low, the 5 splittings on the surface 0.29 eV (31%) too low and the 3 recombinations 0.28 eV (22%) too high. In rev-vdW-DF2, 29 differences between them of over 0.2 eV (0.87 on average) were 58% off, and 86% had the right sign. So rev-vdW-DF2 missed our pass mark (0.2 eV and 25%, with differences under 50% off and 85% right in sign). RPBE met it. Trends between faces are barely tested. No measured case had a halogen, a precursor or a large ligand, or was on Mo or a silicide.", "A random 162 steps were searched again on PET-MAD alone, about three times as hard and from another seed. In rev-vdW-DF2 its top was over 0.1 eV lower (about 14% of a typical barrier) in 24, and that much higher in 11. Only 10 of the lower ones were converged saddles that lead to the products, and those were at most 0.5 eV lower.", "As a test of the program alone, VASP made r²SCAN+rVV10 single points on the same structures for 1099 steps of smaller fragments without spin. Its barriers differed from our DFT code's by a mean 0.004 eV (0.6% of their mean size), and by at most 0.03."], "outcome": "The top is a saddle that was converged on DFT's forces, with a negative curvature along its mode. DFT relaxations from its two sides gave the structures before and after it. Those could stop at 0.05 eV/Å, so either may be a shelf and no true minimum. The saddle's mode hardly changes the reacting Si–I distance, so it's mainly another motion, such as a turn, a slide or an approach to the slab.", "top_above_the_reactants_eV": {"rev-vdW-DF2": 0.04, "r²SCAN+rVV10": 0.11, "optB88-vdW": 0.04, "RPBE": 0.06, "range": "0.07 eV, of values near zero (0.07 eV without RPBE)"}, "top_above_the_free_molecule_eV": {"rev-vdW-DF2": -1.86, "r²SCAN+rVV10": -1.96, "optB88-vdW": -1.9, "RPBE": -0.49, "range": "1.47 eV, 95% of their mean size (0.10 eV without RPBE)", "signs": "agree"}, "reaction_energy_eV": {"rev-vdW-DF2": -2.2, "r²SCAN+rVV10": -2.3, "optB88-vdW": -2.06, "RPBE": -1.89, "range": "0.41 eV, 19% of their mean size (0.24 eV without RPBE)", "signs": "agree"}, "rates": {"about": "By transition-state theory, at kT/h over the highest in free energy of the top and the two sides, with no tunnelling, diffusion or count of equivalent paths. Where two fragments meet, a constant is per site, and is to be multiplied by both coverages. The adsorbate's atoms vibrate harmonically on a rigid slab, with imaginary modes and those under 50 cm⁻¹ raised to that, which understates the entropy of what is loosely bound.", "°C": [200, 300, 400], "forward": {"rev-vdW-DF2_zero_point_change_to_the_top_eV": -0.01, "rev-vdW-DF2_prefactor_over_the_top_at_300_°C_per_s": "3.6e+12", "log10_rate_constant_per_s": {"rev-vdW-DF2": [12.3, 12.4, 12.4], "r²SCAN+rVV10": [11.5, 11.7, 11.9], "optB88-vdW": [12.3, 12.4, 12.4], "RPBE": [12.0, 12.1, 12.2], "range": [0.8, 0.7, 0.5], "range_without_RPBE": [0.8, 0.7, 0.5]}}, "backward": {"rev-vdW-DF2_zero_point_change_to_the_top_eV": -0.01, "rev-vdW-DF2_prefactor_over_the_top_at_300_°C_per_s": "5.1e+12", "log10_rate_constant_per_s": {"rev-vdW-DF2": [-11.0, -6.9, -4.0], "r²SCAN+rVV10": [-12.9, -8.4, -5.3], "optB88-vdW": [-9.5, -5.6, -2.9], "RPBE": [-8.1, -4.4, -1.9], "range": [4.8, 4.0, 3.4], "range_without_RPBE": [3.4, 2.8, 2.4]}}, "from_the_gas": {"about": "Of an ideal gas that is trapped at every collision, and then either leaves or takes this step, on 15 sites a nm².", "collisions_per_site_and_s_at_10_Pa": [3800.0, 3500.0, 3200.0], "log10_chance_per_collision": {"rev-vdW-DF2": [0.0, 0.0, 0.0], "r²SCAN+rVV10": [0.0, 0.0, 0.0], "optB88-vdW": [0.0, 0.0, 0.0], "RPBE": [-0.5, -1.1, -1.5], "range": [0.5, 1.1, 1.5], "range_without_RPBE": [0.0, 0.0, 0.0]}}}, "in_rev-vdW-DF2": {"apart": {"SiClI3*": "I to 1 Ni (×2)", "SiClI2*": "Si to 2 Ni; I to 2 Ni; I to 1 Ni", "I*": "I to 2 Ni"}, "along_the_path": {"before": {"eV_against_the_top_on_the_structures_mesh": -0.03, "parting_Si2–I3_Å": 2.54, "bonded": "I to 1 Ni (×2)"}, "top": {"eV_against_the_top_on_the_structures_mesh": 0.0, "parting_Si2–I3_Å": 2.59, "bonded": "I to 1 Ni (×3)"}, "after": {"eV_against_the_top_on_the_structures_mesh": -1.44, "parting_Si2–I3_Å": 3.39, "bonded": "Si to 1 Ni and 1 Si; I to 2 Ni (×2); I to 1 Ni"}}, "at_the_top": {"bonds_to_the_slab_Å": {"I3–Ni(s)": [2.51], "I4–Ni(s)": [2.51], "I5–Ni(s)": [2.96]}, "own_bonds_Å": {"Cl1–Si2": 2.08, "Si2–I3": 2.59, "Si2–I4": 2.56, "Si2–I5": 2.57}, "bader_charge_e": -0.03, "bader_charges_e": {"Cl1": -0.71, "Si2": 1.39, "I3": -0.23, "I4": -0.24, "I5": -0.24}, "work_function_eV": {"clean": 4.95, "with_it": 4.66}, "d_band_centre_of_the_bonded_atoms_when_clean_eV": -1.43, "largest_move_of_a_slab_atom_Å": 0.19, "wavenumbers_cm-1": "5 23 25 39 51 61 68 77 84 104 111 132 305 312 503", "structure_Å": "Cl1 0.00 0.00 5.38; Si2 0.04 0.05 3.30; I3 -0.78 2.40 2.58; I4 2.48 -0.03 2.54; I5 -1.18 -1.87 2.11; Ni(s) -0.50 2.55 0.09; Ni(s) 2.20 0.05 0.05; Ni(s) -0.90 -3.23 -0.50"}}, "notes": ["SiClI3* is taken as it lands from the gas, with no full bond from its Si to the slab. A form with one may be much lower, and may be the one in which it lands on another face."], "doubts": ["Some of these results are doubtful; see the notes after them."], "notes_on_the_results": {"doubts": ["SiClI2* is 0.31 eV higher in rev-vdW-DF2 in the lowest pose found with no bond past the usual limit.", "On a rigid slab the saddle has no imaginary mode, so its lowest one is left out of the rates."]}, "run_times": ["a search for a fragment's poses with the learned potential PET-MAD (77 atoms): 836 s on 16 vCPUs (Intel Xeon).", "a search for a step's saddles with the learned potential PET-MAD (77 atoms): 1,542 s on 16 vCPUs (Intel Xeon).", "rev-vdW-DF2 search for a saddle and its ends in our DFT code, with the learned potential PET-MAD choosing the steps, 2 runs (77 atoms): 716 to 768 s each on 16 vCPUs (AMD EPYC, Intel Xeon).", "rev-vdW-DF2 relaxation of a slab in our DFT code (72 atoms): 23 s on 16 vCPUs (AMD EPYC).", "rev-vdW-DF2 single point on a slab in our DFT code, with a search for lower electronic states, 3 runs (72 to 77 atoms): 17 to 406 s each on 16 vCPUs (AMD EPYC, Intel Xeon).", "r²SCAN+rVV10 single point on a slab in our DFT code, with a search for lower electronic states, 2 runs (72 to 77 atoms): 100 to 126 s each on 16 vCPUs (AMD EPYC).", "optB88-vdW single point on a slab in our DFT code, with a search for lower electronic states, 2 runs (72 to 77 atoms): 37 to 68 s each on 16 vCPUs (AMD EPYC).", "RPBE single point on a slab in our DFT code, with a search for lower electronic states, 2 runs (72 to 77 atoms): 30 to 82 s each on 16 vCPUs (AMD EPYC, Intel Xeon).", "searches for saddles and their ends with a learned potential, and not DFT (77 atoms): 19 s on one shared H100.", "rev-vdW-DF2 force constants of an adsorbate by finite differences in our DFT code (77 atoms): 340 s on 16 vCPUs (AMD EPYC)."]}